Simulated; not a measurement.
{"material": "amorphous As₂₁Sb₁₆Se₅₀Te₁₃", "nominal_atomic_percent": {"As": 21.0, "Sb": 16.0, "Se": 50.0, "Te": 13.0}, "how_its_cells_were_made": "A learned potential (a NEP) cooled 6 melts of about 100 atoms (starting temperature 1200 K) at 0.7 K/ps, under 0.3 GPa, and another, PET-MAD, annealed them. VASP, in r²SCAN+rVV10 without spin, then relaxed each glass's atoms and volume at 0 K. The melts were cooled under a load, which was chosen to bring six trial glasses near their measured densities. So fast a quench leaves more disorder than a real glass has, and the composition may really crystallise or unmix.", "cell": "Number 3 of 6. One cell's values scatter about the glass's.", "atoms_in_the_cell": {"As": 20, "Sb": 16, "Se": 49, "Te": 13}, "structure": {"method": "A learned potential's quench, last relaxed in r²SCAN+rVV10 by our DFT code.", "cubic_cell_side_angstrom": 14.393, "positions_angstrom": {"As": [[9.65, 4.51, 7.67], [0.26, 7.7, 3.05], [11.74, 4.49, 0.14], [11.06, 1.88, 2.49], [6.54, 3.29, 9.86], [0.35, 11.62, 3.04], [3.06, 2.76, 11.69], [9.17, 2.12, 8.11], [14.14, 0.61, 10.31], [11.88, 13.18, 4.21], [7.17, 12.88, 7.69], [12.56, 9.42, 5.65], [6.35, 1.45, 1.64], [0.58, 1.84, 6.83], [0.86, 10.34, 13.31], [4.67, 3.28, 13.46], [5.08, 14.32, 13.08], [8.96, 9.11, 5.75], [3.43, 7.84, 4.98], [12.05, 0.79, 5.8]], "Sb": [[12.23, 5.05, 10.04], [8.14, 11.9, 3.13], [4.22, 10.67, 3.23], [5.36, 7.04, 13.41], [2.27, 13.33, 8.16], [10.31, 10.24, 0.8], [9.33, 6.72, 12.87], [6.18, 10.73, 14.03], [1.56, 5.06, 8.2], [10.67, 13.52, 9.17], [11.87, 10.91, 11.8], [0.39, 7.36, 11.23], [6.27, 6.25, 7.17], [4.61, 10.04, 7.43], [10.86, 7.14, 3.13], [5.3, 0.18, 4.78]], "Se": [[10.68, 7.36, 5.93], [12.5, 2.6, 4.33], [8.09, 9.5, 2.01], [11.99, 9.59, 3.28], [12.38, 2.04, 0.52], [7.46, 6.58, 0.42], [8.14, 13.65, 9.77], [13.11, 5.81, 3.07], [0.66, 8.0, 13.72], [9.46, 10.35, 12.72], [4.35, 9.07, 0.41], [7.59, 0.68, 3.58], [11.64, 7.44, 10.98], [13.2, 11.34, 14.01], [3.06, 7.1, 7.27], [14.29, 4.8, 11.64], [2.83, 2.04, 2.74], [10.23, 4.23, 12.65], [14.0, 13.46, 8.47], [4.79, 3.86, 8.44], [1.28, 13.74, 11.64], [4.3, 12.09, 12.75], [8.12, 1.67, 0.05], [5.45, 11.87, 9.07], [5.63, 6.94, 4.6], [1.4, 2.08, 9.12], [11.15, 1.7, 9.36], [13.47, 5.79, 7.84], [6.09, 0.61, 7.19], [13.58, 13.69, 2.54], [2.17, 10.97, 7.07], [9.65, 0.84, 6.09], [11.2, 7.35, 0.14], [1.57, 3.84, 5.9], [0.28, 8.22, 5.38], [5.77, 12.36, 1.83], [5.65, 11.47, 5.29], [7.71, 8.6, 7.72], [8.18, 5.28, 9.44], [10.19, 10.95, 6.76], [6.33, 4.41, 12.1], [2.36, 6.43, 3.34], [2.52, 12.65, 2.99], [3.22, 5.1, 14.31], [13.48, 9.49, 8.47], [2.09, 0.2, 5.88], [2.98, 6.78, 10.67], [11.47, 13.45, 11.63], [9.81, 12.82, 1.43]], "Te": [[4.64, 0.93, 10.68], [11.03, 9.27, 8.95], [4.5, 3.22, 4.42], [1.55, 3.66, 1.29], [6.23, 3.98, 2.39], [6.46, 8.57, 11.22], [9.86, 4.19, 2.0], [13.82, 11.91, 5.53], [0.53, 10.59, 10.62], [7.66, 13.87, 13.19], [1.55, 1.28, 13.33], [3.81, 9.2, 10.59], [7.97, 4.58, 5.62]]}}, "density": {"method": "The volume that VASP's r²SCAN+rVV10 gave after the learned potential's quench.", "known_error": "It was about 4% under the measured density in 32 chalcogenide glasses and films.", "g_per_cm3": 5.0}, "thermal_conductivity": {"method": "Calculated by the harmonic theory of Allen and Feldman, in r²SCAN+rVV10 without spin, by our plane-wave PAW DFT code. That relaxed the cell's atoms again at its volume, to 0.003 eV/Å, and found its force constants by perturbation theory, at 300 eV and Γ. They were interpolated to 4×4×4 wavevectors, with the long-ranged forces of the Born charges. A mode's diffusivity sums its couplings to the others by the heat flux, and we gave that sum's delta function a Gaussian's standard deviation of 0.33 meV, which is four spacings of the lower half of the modes. The modes have Bose–Einstein statistics, and the structure is frozen at every temperature. Anharmonicity, the long free paths of sound waves, any electrons' heat and a film's interfaces are left out.", "known_error": "It usually reads low, and it failed its check on changes. For about 35 chalcogenide glasses and films at room temperature, it gave a median of about 0.75 of the measured value, and 0.6 to 1.15 for eight in ten. Most bulk selenides read about 0.7, as did Ge₂Sb₂Te₅, the best-measured film, while one laboratory's films and two Te-rich glasses mostly read high. It followed the changes among bulk Ge–Ga–Se glasses, but among like tellurides it did worse than assuming none. Other temperatures are unchecked, and many such glasses soften or crystallise below 600 K.", "cautions": ["Some of these results are doubtful; see the notes after them."], "at_300_k_w_per_m_k": 0.155, "along_x_y_and_z_at_300_k_w_per_m_k": [0.155, 0.157, 0.151], "by_temperature_w_per_m_k": {"100 K": 0.141, "150 K": 0.149, "200 K": 0.152, "250 K": 0.154, "300 K": 0.155, "400 K": 0.156, "500 K": 0.156, "600 K": 0.156}, "notes_on_the_results": {"cautions": ["In this cell, some interpolated modes away from Γ are imaginary, and are left out."]}}, "run_times": ["r²SCAN+rVV10 relaxation, perturbation theory with a field and Allen–Feldman sums in our DFT code (98 atoms): 1,022 s on 16 vCPUs (AMD EPYC)."]}